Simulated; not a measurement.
{"material": "amorphous La₀.₆Be₀.₄O₁.₃ on GaN", "family": "amorphous insulators on GaN and silicon carbide", "design": {"channel": "GaN", "host": "La", "guest": "Be", "share": 0.4, "nitrogen": 0}, "what": "one cell of amorphous La₀.₆Be₀.₄O₁.₃", "formula": "Be19La28O61", "method": "Quenched from the melt with the learned potential PET-MAD, which also gave the vibrations, and relaxed with its cell in r²SCAN (our DFT code). The gap with vibrations is from one snapshot, so its difference from the gap at rest is noisy. A gap is at Γ. It passes over one filled level for every 20 anions, and up to as many empty ones that are spread over fewer than ten atoms. The optical permittivity is from r²SCAN in VASP.", "check_against_measurements": {"summary": "Barriers for holes were compared with 18 photoemission values from three groups, mostly of simple oxides on GaN. A change of insulator within one group's values was 0.63 eV off, against 1.03 eV for predicting no change, but among the metal oxides alone it was hardly better than predicting no change. Barriers for electrons failed the same check (1.6 eV off, no better than no change), and oxynitrides, the interface's own dipole and the other properties are unchecked.", "properties": {"barrier for holes": {"bar": "missed, with an error in a change of 0.63 eV, where 0.5 was allowed and predicting no change gives 1.03", "least_change_taken_as_resolved": "0.65 eV"}}, "failed": {"barrier for electrons": "an error in a change of 1.63 eV, against a bar of 0.50 and 1.60 for predicting no change"}}, "known_limit": "Against 12 measured cases on GaN and SiC, ten of this method's conduction edges were within about 0.8 eV, as often high as low. MgO's was about 3 eV too low, and that of an oxide of Al and Ti 1.5 eV too high. So a change in the barrier for electrons between insulators was no better than predicting none.", "caveats": ["By our own rule, a cell is partly crystallised if its cations' strongest Bragg peak is over half a perfect crystal's. Glassy ones have 0.15 to 0.4 of it, and some lie between.", "The hybrid's gaps of these glasses can miss those of real films by about 2 eV either way. Silica's is 9.9 eV against a measured 8.9 (Afanas'ev and Stesmans, 2000), and MgO's barriers on GaN are 2.3 eV for holes and 0.1 for electrons, against a measured 1.2 and 2.8 (Supardan and colleagues, 2019)."], "quench_ps": 14.4, "partly_crystallised": false, "density_g_cm3": 5.556, "optical_permittivity_zz": 3.917, "gap_ev": {"r2scan": 4.108, "hse06": 5.156, "dielectric_dependent_pbe0": 5.951, "dielectric_dependent_pbe0_with_vibrations": 5.566}, "cations": {"Be": {"anions_around": 3.579, "median_bond_angstrom": 1.608}, "La": {"anions_around": 6.893, "median_bond_angstrom": 2.473}}, "largest_force_left_ev_angstrom": 0.201, "structure_from_learned_potential": {"lattice_angstrom": [[11.514, 0.0, 0.0], [0.0, 11.514, 0.0], [0.0, 0.0, 11.514]], "sites_fractional": [["La", 0.9264, 0.4815, 0.147], ["Be", 0.9986, 0.8727, 0.1535], ["La", 0.5181, 0.2601, 0.5354], ["O", 0.2657, 0.6897, 0.2055], ["Be", 0.8925, 0.7632, 0.2706], ["O", 0.4674, 0.7037, 0.1035], ["Be", 0.2376, 0.8804, 0.8399], ["La", 0.4528, 0.163, 0.1605], ["O", 0.9587, 0.8754, 0.6254], ["O", 0.7174, 0.2512, 0.5053], ["O", 0.9039, 0.8289, 0.3968], ["La", 0.3782, 0.2113, 0.8334], ["O", 0.9052, 0.6031, 0.6134], ["O", 0.3713, 0.0757, 0.9897], ["O", 0.1765, 0.2781, 0.8401], ["O", 0.5661, 0.4508, 0.5792], ["La", 0.2468, 0.151, 0.5002], ["La", 0.4273, 0.8929, 0.6075], ["Be", 0.4192, 0.4001, 0.3082], ["La", 0.9123, 0.5575, 0.8339], ["Be", 0.9663, 0.2498, 0.035], ["Be", 0.611, 0.7947, 0.753], ["O", 0.741, 0.7804, 0.7929], ["O", 0.1236, 0.561, 0.5492], ["La", 0.9445, 0.9103, 0.8309], ["O", 0.1279, 0.9245, 0.4006], ["O", 0.433, 0.5366, 0.2762], ["Be", 0.0079, 0.5209, 0.5981], ["La", 0.6808, 0.0521, 0.7461], ["O", 0.0394, 0.7682, 0.2416], ["O", 0.4886, 0.9634, 0.1933], ["O", 0.5212, 0.3111, 0.3179], ["O", 0.1462, 0.9792, 0.8189], ["O", 0.2907, 0.7456, 0.4689], ["O", 0.7833, 0.0739, 0.3236], ["La", 0.4908, 0.6241, 0.4851], ["O", 0.7246, 0.4353, 0.1421], ["La", 0.1577, 0.0429, 0.0326], ["O", 0.5614, 0.2132, 0.7449], ["La", 0.614, 0.9754, 0.3703], ["La", 0.1212, 0.7571, 0.6194], ["O", 0.0351, 0.8744, 0.0195], ["O", 0.3086, 0.0501, 0.6744], ["O", 0.9568, 0.1243, 0.9649], ["O", 0.0294, 0.7267, 0.8072], ["La", 0.6805, 0.337, 0.9792], ["La", 0.8286, 0.0491, 0.1164], ["O", 0.4695, 0.3033, 0.0159], ["O", 0.9091, 0.3556, 0.9539], ["O", 0.0825, 0.4696, 0.2609], ["O", 0.2687, 0.8564, 0.9676], ["Be", 0.7979, 0.5664, 0.3634], ["La", 0.9862, 0.2327, 0.78], ["O", 0.028, 0.0012, 0.2009], ["O", 0.24, 0.077, 0.2489], ["O", 0.0647, 0.1426, 0.3919], ["O", 0.7518, 0.9548, 0.9336], ["O", 0.9157, 0.2586, 0.1659], ["O", 0.1378, 0.472, 0.9674], ["O", 0.7392, 0.4607, 0.7848], ["La", 0.121, 0.275, 0.2541], ["Be", 0.8339, 0.7404, 0.0721], ["La", 0.4667, 0.8834, 0.9931], ["O", 0.5807, 0.725, 0.6441], ["Be", 0.4348, 0.4315, 0.9877], ["La", 0.7697, 0.4321, 0.5731], ["Be", 0.3395, 0.6827, 0.7826], ["O", 0.1154, 0.2564, 0.0555], ["O", 0.9204, 0.6475, 0.0239], ["O", 0.8683, 0.0878, 0.7095], ["O", 0.4537, 0.693, 0.8715], ["O", 0.2876, 0.81, 0.7377], ["O", 0.5401, 0.9057, 0.785], ["Be", 0.1804, 0.0487, 0.7108], ["La", 0.7417, 0.278, 0.2955], ["Be", 0.1453, 0.3409, 0.9571], ["La", 0.137, 0.6985, 0.0166], ["O", 0.8247, 0.6422, 0.2553], ["O", 0.6967, 0.9577, 0.5614], ["O", 0.5536, 0.5146, 0.9838], ["La", 0.2308, 0.4499, 0.7011], ["O", 0.3294, 0.2944, 0.6201], ["O", 0.0964, 0.1178, 0.6344], ["O", 0.2956, 0.3609, 0.3486], ["O", 0.7067, 0.7397, 0.0234], ["O", 0.0025, 0.4153, 0.6804], ["Be", 0.0327, 0.843, 0.3537], ["Be", 0.4557, 0.6231, 0.9892], ["Be", 0.2672, 0.5128, 0.9325], ["La", 0.6295, 0.6088, 0.1691], ["O", 0.3694, 0.4275, 0.8604], ["O", 0.2398, 0.6165, 0.8476], ["O", 0.3489, 0.5367, 0.044], ["O", 0.8429, 0.4424, 0.3743], ["O", 0.6614, 0.1804, 0.1139], ["O", 0.7031, 0.6089, 0.4469], ["Be", 0.3712, 0.6149, 0.1624], ["Be", 0.111, 0.0327, 0.3071], ["O", 0.3739, 0.5984, 0.6655], ["O", 0.5076, 0.812, 0.4085], ["Be", 0.7253, 0.824, 0.9213], ["La", 0.7865, 0.7644, 0.5663], ["La", 0.2135, 0.5658, 0.3592], ["La", 0.5446, 0.5359, 0.7691], ["La", 0.9209, 0.0397, 0.5055], ["La", 0.3228, 0.8629, 0.3037], ["O", 0.4439, 0.0584, 0.4651], ["O", 0.8575, 0.8427, 0.1586]]}, "structure_after_r2scan": {"lattice_angstrom": [[11.186, 0.213, 0.497], [0.213, 11.679, -0.277], [0.497, -0.277, 11.555]], "sites_fractional": [["La", 0.9231, 0.4931, 0.1389], ["Be", 0.9648, 0.8717, 0.1475], ["La", 0.5437, 0.2296, 0.5552], ["O", 0.2624, 0.7083, 0.1993], ["Be", 0.8572, 0.7601, 0.258], ["O", 0.4701, 0.7034, 0.0781], ["Be", 0.2521, 0.8821, 0.8508], ["La", 0.4443, 0.1651, 0.18], ["O", 0.9528, 0.8824, 0.6151], ["O", 0.7604, 0.2399, 0.5039], ["O", 0.863, 0.8438, 0.3808], ["La", 0.3565, 0.2249, 0.8779], ["O", 0.9281, 0.6153, 0.5995], ["O", 0.3733, 0.081, 0.0076], ["O", 0.1615, 0.309, 0.8262], ["O", 0.5853, 0.4231, 0.582], ["La", 0.2489, 0.1552, 0.4943], ["La", 0.4396, 0.9116, 0.6163], ["Be", 0.4195, 0.363, 0.3505], ["La", 0.8842, 0.6005, 0.8158], ["Be", 0.979, 0.241, 0.0287], ["Be", 0.5955, 0.7614, 0.7599], ["O", 0.7509, 0.7527, 0.7726], ["O", 0.1593, 0.5686, 0.5282], ["La", 0.9598, 0.9455, 0.8127], ["O", 0.1113, 0.9028, 0.3863], ["O", 0.4464, 0.4937, 0.3412], ["Be", 0.0355, 0.5299, 0.5755], ["La", 0.6647, 0.0638, 0.7674], ["O", 0.0016, 0.7625, 0.2164], ["O", 0.5038, 0.9656, 0.1928], ["O", 0.5207, 0.2689, 0.3559], ["O", 0.1731, 0.9879, 0.8245], ["O", 0.3218, 0.7857, 0.5025], ["O", 0.7557, 0.0734, 0.312], ["La", 0.4935, 0.614, 0.51], ["O", 0.7171, 0.4312, 0.1522], ["La", 0.1495, 0.0368, 0.0475], ["O", 0.5546, 0.2448, 0.7789], ["La", 0.6327, 0.9276, 0.3384], ["La", 0.1339, 0.7634, 0.6057], ["O", 0.9982, 0.8925, 0.0159], ["O", 0.3435, 0.088, 0.6959], ["O", 0.9583, 0.1272, 0.9501], ["O", 0.0514, 0.7321, 0.8004], ["La", 0.6831, 0.334, 0.9888], ["La", 0.8191, 0.0477, 0.0985], ["O", 0.4718, 0.312, 0.042], ["O", 0.9477, 0.3564, 0.959], ["O", 0.0803, 0.4602, 0.2501], ["O", 0.2575, 0.8681, 0.9829], ["Be", 0.7888, 0.5615, 0.3625], ["La", 0.976, 0.2577, 0.7656], ["O", 0.0039, 0.984, 0.2192], ["O", 0.2261, 0.0618, 0.2459], ["O", 0.0531, 0.1359, 0.4024], ["O", 0.7651, 0.9542, 0.9138], ["O", 0.9142, 0.244, 0.1581], ["O", 0.1295, 0.4943, 0.9807], ["O", 0.7636, 0.4416, 0.7786], ["La", 0.1009, 0.2675, 0.2539], ["Be", 0.7903, 0.7508, 0.0546], ["La", 0.4638, 0.8895, 0.0065], ["O", 0.5778, 0.7548, 0.6263], ["Be", 0.4365, 0.4391, 0.0176], ["La", 0.798, 0.4277, 0.5611], ["Be", 0.3713, 0.6801, 0.804], ["O", 0.1291, 0.255, 0.0435], ["O", 0.8875, 0.6537, 0.015], ["O", 0.8526, 0.1054, 0.7117], ["O", 0.5186, 0.6798, 0.8416], ["O", 0.3211, 0.8044, 0.759], ["O", 0.5745, 0.8913, 0.8216], ["Be", 0.2087, 0.0686, 0.7267], ["La", 0.7366, 0.2762, 0.2927], ["Be", 0.1041, 0.3637, 0.9524], ["La", 0.1099, 0.7117, 0.0007], ["O", 0.7943, 0.6408, 0.2599], ["O", 0.6541, 0.9985, 0.5709], ["O", 0.5666, 0.5143, 0.9878], ["La", 0.2343, 0.4489, 0.6968], ["O", 0.3395, 0.3115, 0.5834], ["O", 0.1139, 0.1177, 0.6535], ["O", 0.2938, 0.3193, 0.3213], ["O", 0.6736, 0.7506, 0.9895], ["O", 0.0208, 0.4181, 0.6419], ["Be", 0.004, 0.8519, 0.3266], ["Be", 0.5601, 0.6564, 0.9675], ["Be", 0.2712, 0.5158, 0.9659], ["La", 0.5829, 0.5956, 0.2046], ["O", 0.365, 0.4255, 0.8897], ["O", 0.2924, 0.6383, 0.9163], ["O", 0.3388, 0.5162, 0.0951], ["O", 0.8459, 0.44, 0.3543], ["O", 0.6604, 0.1813, 0.1077], ["O", 0.712, 0.597, 0.4736], ["Be", 0.3478, 0.6497, 0.1001], ["Be", 0.1002, 0.0215, 0.3139], ["O", 0.3837, 0.5831, 0.6922], ["O", 0.5301, 0.7489, 0.3419], ["Be", 0.7037, 0.838, 0.8828], ["La", 0.7903, 0.7662, 0.5633], ["La", 0.2359, 0.5437, 0.3087], ["La", 0.5438, 0.4741, 0.7769], ["La", 0.8809, 0.0555, 0.4957], ["La", 0.3266, 0.8669, 0.3182], ["O", 0.4132, 0.0196, 0.4446], ["O", 0.8051, 0.842, 0.1585]]}, "run_times": ["r²SCAN and HSE06 on the channel's crystal in our DFT code (4 atoms): 11 s on 16 vCPUs (Intel Xeon).", "melt, quench and vibrations of the glass with PET-MAD, 6 runs (108 atoms): 2,262 to 2,686 s each on 4 vCPUs (AMD EPYC).", "r²SCAN relaxation of the glass in our DFT code, 6 runs (108 atoms): 210 to 685 s each on 16 vCPUs (AMD EPYC, Intel Xeon).", "levels of the glass in our DFT code, once with HSE06 and twice with dielectric-dependent PBE0, 6 runs (108 atoms): 259 to 440 s each on 16 vCPUs (AMD EPYC, Intel Xeon).", "melt and quench of the insulator on the channel with PET-MAD, 10 runs (292 atoms): 584 to 3,236 s each on 16 vCPUs (AMD EPYC, Intel Xeon).", "r²SCAN relaxation of the stack in our DFT code, 10 runs (382 atoms): 507 to 2,260 s each on 16 vCPUs (Intel Xeon)."]}